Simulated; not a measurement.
{"formula": "TiNi4Cu", "space_group": "F-43m", "property": "relaxed structure and formation energy", "method": {"name": "r²SCAN", "program": "dft", "known_error": "On alloys and other crystals with few anions or none in our tests, it missed measured formation enthalpies by 0.05 eV per atom and volumes by 1.5% on average. Its competing phases and elements may have used any of our builds. Put on one zero, their energies agreed within 0.13 meV per atom in nine of ten, but about one magnetic run in fifty ended in another state."}, "notes": ["A learned potential took the relaxation's first steps, and DFT finished it. No distortion of lower symmetry was looked for, except any that an order of spins or orbitals brings, so the crystal may be unstable against one.", "The hull is built from a list of measured and predicted phases of these elements, in the same method. Most of those were relaxed by a learned potential and then loosely by DFT, which in a few left the potential's cell as it was.", "In our tests the cohesive energies of 22 transition metals missed by 0.4 eV per atom on average, and a compound carries its elements' errors in proportion.", "The states at the Fermi level are averaged over about 0.1 eV.", "The formation energy is relative to ω-Ti (lower in r²SCAN than its usual form), ferromagnetic fcc Ni and fcc Cu.", "Our list of phases has no other structure of this formula, so none was compared."], "structure": {"cell": {"a": 6.53}, "sites": [["Ti", "4a", 0, 0, 0], ["Ni", "16e", 0.6244, 0.6244, 0.6244], ["Cu", "4c", 0.25, 0.25, 0.25]], "relaxed_in": "r²SCAN", "before_relaxation": {"source": "a calculated one from the Alexandria database", "space_group": "F-43m", "cell": {"a": 6.603}, "sites": [["Ti", "4a", 0, 0, 0], ["Ni", "16e", 0.6246, 0.6246, 0.6246], ["Cu", "4c", 0.25, 0.25, 0.25]]}}, "values": {"formation_energy_eV_per_atom": -0.231, "energy_above_hull_meV_per_atom": 79, "cohesive_energy_eV_per_atom": 4.76, "band_gap_eV": 0.0, "states_at_fermi_level_per_eV_per_atom": 0.59, "unenhanced_sommerfeld_coefficient_mJ_per_K2_per_mol_of_atoms": 1.39, "density_g_per_cm3": 8.26, "volume_Å3_per_atom": 11.6, "magnetic_order": "none", "dimensions_of_bonding": 3, "is_polar": false, "nearest_neighbours_Å": {"Ni–Ni": 2.3, "Ni–Cu": 2.71, "Ti–Ni": 2.71}, "neighbours": {"Ti": "12 Ni at 2.71 Å and 4 Cu at 2.83 Å", "Ni": "6 Ni (3 at 2.30 and 3 at 2.32 Å), 3 Cu at 2.71 Å and 3 Ti at 2.71 Å [icosahedron]", "Cu": "12 Ni at 2.71 Å and 4 Ti at 2.83 Å"}, "lowest_mixture_of_other_formulas": [{"formula": "TiNi3", "space_group": "P6_3/mmc", "share_of_atoms": 0.667, "formation_energy_eV_per_atom": -0.465, "structure_is_from": "the Materials Project"}, {"formula": "Cu", "share_of_atoms": 0.167}, {"formula": "Ni", "share_of_atoms": 0.167}], "energy_above_that_mixture_meV_per_atom": 79}, "notes_on_the_results": {"notes": ["Weak moments appear on a coarse mesh of k-points, but not on the finest."]}, "run_times": {"relaxation_and_ground_state": ["The learned potential PET-OMat, first guess at the structure, which DFT may not use (6 atoms): 8 s on 4 vCPUs (AMD EPYC).", "r²SCAN single point, 13 runs: from 7 s (6 atoms, 8×8×8 k-mesh, light settings) to 81 s (12 atoms, 256 k-points, spin-polarised, light settings) on 4 vCPUs, summing to 6.5 min.", "r²SCAN relaxation (6 atoms, 8×8×8 k-mesh, spin-polarised, 5 steps): 20 s on 4 vCPUs (Intel Xeon).", "r²SCAN single point with band energies (6 atoms, 9×9×9 k-mesh, bands at 108 k-points): 21 s on 4 vCPUs (Intel Xeon).", "Together these used 29 vCPU-minutes."]}}